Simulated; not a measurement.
{"formula": "Co2CuSi2", "space_group": "P4/mbm", "property": "relaxed structure and formation energy", "method": {"name": "r²SCAN", "program": "dft", "known_error": "On magnetic metals in our tests, it missed measured formation enthalpies by 0.08 eV per atom and volumes by 2% on average. Its competing phases and elements may have used any of our builds. Put on one zero, their energies agreed within 0.13 meV per atom in nine of ten, but about one magnetic run in fifty ended in another state."}, "notes": ["A learned potential took the relaxation's first steps, and DFT finished it. No distortion of lower symmetry was looked for, except any that an order of spins or orbitals brings, so the crystal may be unstable against one.", "The hull is built from a list of measured and predicted phases of these elements, in the same method. Most of those were relaxed by a learned potential and then loosely by DFT, which in a few left the potential's cell as it was.", "In our tests the cohesive energies of 22 transition metals missed by 0.4 eV per atom on average, and a compound carries its elements' errors in proportion.", "The states at the Fermi level are averaged over about 0.1 eV.", "The formation energy is relative to ferromagnetic fcc Co (lower in r²SCAN than its usual form), fcc Cu and diamond Si.", "r²SCAN puts the magnetic metals Cr, Fe and Co too low in energy beside many of their compounds, so one that has been made can seem unstable, most of all where that element is among its competing phases. In our tests, the formation energies of CoSb, Co₂P, Zr₂Co, HfCo₂, FeGe, FeSi and Cr₃Si lay about 0.1 to 0.2 eV per atom above measured ones, but those of Pt's alloys with Cr or Fe (CrPt₃, FePt, FePt₃ and Fe₃Pt) lay about as far below."], "caution": "Some of these results are doubtful; see the notes after them.", "values": {"formation_energy_eV_per_atom": -0.292, "energy_above_hull_meV_per_atom": 91, "cohesive_energy_eV_per_atom": 4.83, "band_gap_eV": 0.0, "states_at_fermi_level_per_eV_per_atom": 0.24, "unenhanced_sommerfeld_coefficient_mJ_per_K2_per_mol_of_atoms": 0.56, "density_g_per_cm3": 7.15, "volume_Å3_per_atom": 11.03, "magnetic_order": "antiferromagnetic", "kind_of_order_is_decided_in_this_method": false, "net_moment_μB_per_formula_unit": 0.0, "dimensions_of_bonding": 3, "is_polar": false, "nearest_neighbours_Å": {"Co–Si": 2.3, "Cu–Si": 2.5}, "neighbours": {"Co": "6 Si (2 at 2.30 and 4 at 2.32 Å), 3 Co (2 at 2.57 and 1 at 2.71 Å) and 4 Cu at 2.82 Å", "Cu": "4 Si at 2.50 Å, 2 Cu at 2.57 Å and 8 Co at 2.82 Å", "Si": "6 Co (2 at 2.30 and 4 at 2.32 Å), 2 Cu at 2.50 Å and 2 Si at 2.57 Å"}, "lowest_mixture_of_other_formulas": [{"formula": "CoSi", "space_group": "P2_13", "share_of_atoms": 0.8, "formation_energy_eV_per_atom": -0.479, "structure_is_from": "the Materials Project"}, {"formula": "Cu", "share_of_atoms": 0.2}], "energy_above_that_mixture_meV_per_atom": 91}, "structure": {"cell": {"a": 6.545, "c": 2.574}, "sites": [["Co", "4g", 0.1464, 0.6464, 0], ["Cu", "2b", 0, 0, 0.5], ["Si", "4h", 0.3518, 0.8518, 0.5]], "relaxed_in": "r²SCAN", "before_relaxation": {"source": "a calculated one from the Alexandria database", "space_group": "P4/mbm", "cell": {"a": 6.62, "c": 2.599}, "sites": [["Co", "4g", 0.1463, 0.6463, 0], ["Cu", "2b", 0, 0, 0.5], ["Si", "4h", 0.3513, 0.8513, 0.5]]}}, "notes_on_the_results": {"notes": ["Another structure of this formula, one built by analogy with a form of Co₂CuGe₂, in space group Pmma, lies 29 meV per atom above the crystal.", "The magnetic order is undecided, since the lowest states are too close to rank with confidence. DFT often gives a metal weak moments that the real one lacks, so this one's may not be real."]}, "run_times": {"relaxation_and_ground_state": ["The learned potential PET-OMat, first guess at the structure, which DFT may not use (10 atoms): 8 s on 4 vCPUs (AMD EPYC).", "r²SCAN single point, 11 runs: from 7 s (10 atoms, 288 k-points, light settings) to 30 s (10 atoms, 288 k-points, spin-polarised, light settings) on 4 vCPUs (AMD EPYC), summing to 3.1 min.", "r²SCAN single point, 6 runs (spin-polarised): from 10 s (20 atoms, 144 k-points, light settings) to 18 s (10 atoms, 792 k-points) on 16 vCPUs (AMD EPYC), summing to 86 s.", "r²SCAN relaxation (10 atoms, 350 k-points, 6 steps): 17 s on 4 vCPUs (AMD EPYC).", "r²SCAN relaxation (10 atoms, 792 k-points, spin-polarised, 5 steps): 25 s on 16 vCPUs (AMD EPYC).", "r²SCAN single point with band energies (10 atoms, 792 k-points, bands at 326 k-points, spin-polarised): 20 s on 16 vCPUs (AMD EPYC).", "Together these used 49 vCPU-minutes."]}}